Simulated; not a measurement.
{"material": "amorphous SiO₂/largely crystalline HfO₂ with an oxide layer of Hg, at 10.9×10¹⁴ cations/cm²", "family": "thinner and thicker dipole layers between amorphous silica and largely crystalline hafnia", "design": {"dopant": "Hg", "codopant": null, "share": 50, "cations": 12}, "added_cations_1e14_per_cm2": {"Hg": 10.88}, "method": "Learned potentials made this structure. NEP89 quenched the two films, and PET-MAD relaxed them, and then, with every mass set to 25 u, melted the middle of the stack at 5000 K, held it at 3200 K for 4.5 ps, cooled it to 1400 K in 9 ps and then to 100 K, and relaxed it. r²SCAN at 500 eV (PAW, Γ point, dipole correction) then relaxed it for up to 12 steps, towards 0.12 eV/Å. Atoms tagged 0 stayed where the potentials put them, and those tagged 2 moved as one body. The undoped stacks' and crystalline oxides' values were calculated beforehand in the DFT code, with the same PAW files. A threshold shift is the vacuum step of a blank, which is the same stack with a layer of HfO₂, less this stack's. The blank's layer has as many cations as this one. What HSE06 adds to the blank is taken from a blank with eight. No cell was tested for whether bonds still join the silica to the hafnia.", "check_against_measurements": "At this dose the method failed its check. With La, Al and Y, mean shifts from the blank were 0.37 V off, where predicting no shift gives 0.29, though the three came out in the measured order. From the stack with no layer, which wasn't the check's zero, they were 0.20 V off. The measured values were interpolated or scaled from other doses, and the other elements and quantities are unchecked at this one. No measured shift was compared for Hg.", "limits": "There is no silicon channel, gate metal or fixed charge, and the layer was put at the interface by hand. The potentials have no explicit long-range electrostatics. PET-MAD's energies favour large dipoles more than r²SCAN's do, so it probably exaggerates differences between layers. The slab's free faces can set its gap. The melt's height is fixed by an assumed volume for each oxide, which the added thickness mostly repeats.", "note": "This is one small glass. Its step scatters from glass to glass by 0.6 to 1.2 V, depending on the layer, so only the mean of many is a prediction. A state's shares are as the DFT code divides it among the atoms, and another division would give other shares.", "zero_of_the_shifts": "The blank only adds HfO₂ to HfO₂, which should shift nothing, yet its vacuum step lies 0.41 ± 0.05 V from that of the stack with no layer, for an unknown cause. So the zero of these shifts is unsure by about that much, and those from the blank were mostly more negative than the measured ones.", "left_out_of_the_mean_because": "the gap was under 0.2 eV", "r2SCAN": {"vacuum_step_hafnia_less_silica_eV": -0.237, "slab_gap_eV": 0.094, "highest_filled_state_shares": {"O": 0.88, "Si": 0.0, "Hf": 0.03, "Hg": 0.09}, "lowest_empty_state_shares": {"O": 0.92, "Si": 0.0, "Hf": 0.02, "Hg": 0.06}, "threshold_shift_V": -0.811, "largest_force_left_eV_per_angstrom": 0.101, "dopants": {"Hg": {"effective_coordination_number": 2.41, "oxygen_bond_angstrom": 2.117, "share_of_its_oxygens_on_Si": 0.28, "share_of_its_oxygens_on_Hf": 0.64}}, "Si_O_Si_bridges": 43, "oxygens_on_one_Si": 10, "O_O_bonds": 0}, "structure_from_the_learned_potentials": {"cell_angstrom": [10.5, 10.5, 30.0], "elements": "O O Si O O Si O O O O Si Si O Si O O Si Si Si O Si O O O Si Si O O O O Si Si O O O O Si O O O O O Si O Si Si O Si O O O O Si O O O O O O O O Si O Si Si Si O O Si O O O O O Hf O O O O O O Hf Hf Hf Hf O Hf Hf O O O O O O O Hf O Hf O O O O O O Hf O Hf Hf O O Hf O Hf O O O O O Hf Hf Hf O O Hf O O O Hf O O O Hf Hf O O Hf O O O O Hf Hf O O Hg Hg O Hg Hg Hg O O O Hg O O O Hg Hg O Hg O Hg O Hg O O Hg", "tags": "100111001101111001110010100101000110100000010100001100010110011111110101211221212111122111112222212112211222112221221111111122221112212212112222111111111111111111111111", "positions_angstrom": [[10.05, 5.753, 10.36], [4.109, 6.675, 7.31], [1.584, 4.051, 7.834], [9.232, 9.557, 12.075], [5.166, 6.468, 11.25], [1.181, 5.778, 10.4], [2.352, 7.379, 5.557], [8.678, 5.124, 7.451], [3.418, 1.921, 9.866], [8.797, 3.538, 9.535], [1.629, 8.667, 6.278], [4.757, 6.623, 12.858], [3.185, 10.267, 12.668], [1.438, 8.693, 9.45], [4.74, 4.423, 16.913], [1.655, 8.47, 7.904], [7.398, 9.168, 8.367], [9.472, 9.352, 13.657], [9.365, 9.996, 10.553], [2.729, 3.166, 11.91], [3.836, 0.393, 6.135], [2.869, 3.189, 7.366], [1.804, 4.001, 14.134], [0.127, 3.354, 7.669], [2.571, 4.546, 12.854], [7.943, 5.652, 6.087], [7.91, 9.407, 5.267], [10.436, 9.002, 9.86], [6.96, 10.434, 7.446], [1.802, 7.24, 10.086], [5.672, 6.67, 7.73], [6.789, 10.482, 5.826], [5.194, 10.15, 5.585], [2.339, 10.027, 9.693], [7.565, 6.268, 15.734], [5.534, 3.272, 6.492], [7.153, 7.569, 14.832], [0.074, 8.82, 5.79], [6.182, 8.06, 8.426], [6.534, 6.389, 6.399], [7.602, 4.289, 5.214], [2.514, 9.981, 5.884], [3.943, 3.288, 6.136], [4.76, 10.265, 10.38], [9.007, 8.393, 5.992], [4.653, 0.055, 12.043], [3.984, 0.674, 7.741], [2.973, 6.073, 6.304], [8.116, 2.613, 7.117], [3.692, 1.853, 5.382], [9.424, 3.834, 12.064], [1.696, 4.539, 9.431], [9.042, 3.619, 7.965], [3.614, 4.779, 5.482], [7.008, 1.477, 5.181], [4.066, 5.116, 13.161], [8.846, 6.849, 5.44], [1.688, 5.507, 11.915], [7.427, 5.242, 10.894], [8.65, 8.45, 7.591], [5.913, 5.393, 8.698], [3.671, 0.392, 9.335], [9.856, 1.041, 10.405], [8.931, 4.613, 10.744], [4.12, 2.706, 11.095], [5.888, 5.297, 10.359], [6.09, 6.89, 13.732], [5.048, 3.929, 10.647], [7.038, 2.917, 5.951], [7.944, 9.719, 9.782], [1.665, 5.462, 7.056], [4.922, 1.715, 12.059], [0.42, 5.935, 24.812], [6.49, 8.724, 15.769], [1.798, 4.326, 20.731], [8.061, 7.676, 22.804], [5.34, 0.68, 22.999], [3.092, 0.369, 19.128], [8.105, 2.424, 24.758], [0.084, 0.621, 19.92], [0.415, 2.435, 24.817], [0.406, 8.157, 17.354], [3.01, 7.758, 20.582], [2.589, 9.052, 14.273], [5.094, 0.384, 19.968], [0.413, 9.437, 24.819], [6.813, 4.175, 24.385], [0.011, 7.715, 20.609], [8.401, 0.266, 18.371], [4.264, 1.994, 21.063], [2.221, 8.07, 16.192], [4.165, 6.215, 21.166], [8.061, 4.173, 22.8], [8.105, 9.421, 24.764], [5.34, 4.18, 22.995], [1.563, 7.686, 24.39], [0.09, 0.683, 23.001], [3.227, 9.595, 17.446], [2.811, 7.692, 22.803], [1.484, 2.444, 21.231], [8.987, 2.425, 21.12], [8.061, 0.672, 22.805], [5.34, 7.684, 22.997], [8.244, 4.467, 18.393], [8.44, 6.243, 17.58], [0.088, 7.685, 23.003], [4.225, 2.431, 23.284], [6.811, 7.676, 24.388], [0.102, 4.249, 19.728], [6.805, 5.256, 20.526], [1.561, 0.685, 24.393], [8.11, 5.92, 24.758], [9.476, 2.43, 23.287], [6.782, 9.613, 20.095], [5.664, 2.429, 24.812], [2.856, 9.437, 24.763], [3.106, 4.219, 19.279], [6.91, 2.04, 15.772], [8.663, 4.315, 20.424], [7.174, 9.25, 17.722], [1.97, 0.591, 20.841], [8.985, 8.64, 16.86], [0.562, 9.066, 13.981], [8.522, 0.522, 20.387], [2.812, 4.183, 22.799], [2.861, 5.935, 24.754], [2.858, 2.438, 24.761], [9.478, 5.929, 23.286], [8.47, 8.124, 14.04], [0.972, 2.852, 16.713], [6.677, 1.786, 19.828], [9.474, 9.432, 23.29], [6.81, 0.675, 24.39], [9.291, 9.299, 21.195], [5.668, 5.929, 24.809], [4.228, 5.932, 23.281], [9.36, 6.047, 21.232], [0.09, 4.18, 23.001], [9.605, 7.306, 18.882], [1.478, 9.153, 21.207], [1.566, 4.183, 24.388], [4.224, 9.433, 23.288], [5.663, 9.428, 24.816], [2.811, 0.689, 22.806], [0.869, 2.029, 11.292], [6.697, 7.432, 20.74], [1.501, 6.358, 20.992], [6.02, 4.214, 15.223], [0.74, 5.121, 15.363], [2.879, 3.489, 16.976], [6.906, 7.36, 18.295], [9.059, 0.275, 14.371], [3.534, 10.212, 15.576], [4.445, 6.237, 17.835], [4.158, 9.467, 21.161], [10.339, 6.273, 16.64], [1.155, 10.138, 17.331], [6.819, 2.088, 17.786], [6.336, 0.498, 14.556], [5.291, 10.29, 17.931], [0.37, 2.101, 18.538], [5.843, 9.891, 12.889], [7.823, 3.795, 13.472], [4.022, 8.018, 18.67], [10.3, 0.483, 15.995], [3.597, 7.629, 13.301], [1.504, 8.021, 19.015], [5.121, 4.006, 20.3]]}, "structure_after_r2SCAN": {"cell_angstrom": [10.5, 10.5, 30.0], "elements": "O O Si O O Si O O O O Si Si O Si O O Si Si Si O Si O O O Si Si O O O O Si Si O O O O Si O O O O O Si O Si Si O Si O O O O Si O O O O O O O O Si O Si Si Si O O Si O O O O O Hf O O O O O O Hf Hf Hf Hf O Hf Hf O O O O O O O Hf O Hf O O O O O O Hf O Hf Hf O O Hf O Hf O O O O O Hf Hf Hf O O Hf O O O Hf O O O Hf Hf O O Hf O O O O Hf Hf O O Hg Hg O Hg Hg Hg O O O Hg O O O Hg Hg O Hg O Hg O Hg O O Hg", "tags": "100111001101111001110010100101000110100000010100001100010110011111110101211221212111122111112222212112211222112221221111111122221112212212112222111111111111111111111111", "positions_angstrom": [[10.031, 5.738, 10.335], [4.109, 6.675, 7.31], [1.584, 4.051, 7.834], [9.108, 9.166, 12.002], [5.098, 6.349, 11.203], [1.157, 5.779, 10.388], [2.352, 7.379, 5.557], [8.678, 5.124, 7.451], [3.452, 1.886, 9.813], [8.806, 3.505, 9.534], [1.629, 8.667, 6.278], [4.712, 6.45, 12.808], [3.11, 10.129, 12.622], [1.405, 8.71, 9.442], [4.634, 4.074, 16.718], [1.655, 8.47, 7.904], [7.398, 9.168, 8.367], [9.395, 9.017, 13.576], [9.299, 9.915, 10.609], [2.7, 3.107, 11.779], [3.836, 0.393, 6.135], [2.869, 3.189, 7.366], [1.722, 3.754, 13.973], [0.127, 3.354, 7.669], [2.515, 4.43, 12.773], [7.943, 5.652, 6.087], [7.91, 9.407, 5.267], [10.407, 9.084, 9.785], [6.96, 10.434, 7.446], [1.742, 7.266, 10.113], [5.672, 6.67, 7.73], [6.789, 10.482, 5.826], [5.194, 10.15, 5.585], [2.304, 10.042, 9.684], [7.459, 5.924, 15.679], [5.534, 3.272, 6.492], [7.104, 7.248, 14.79], [0.074, 8.82, 5.79], [6.182, 8.06, 8.426], [6.534, 6.389, 6.399], [7.602, 4.289, 5.214], [2.514, 9.981, 5.884], [3.943, 3.288, 6.136], [4.728, 10.19, 10.359], [9.007, 8.393, 5.992], [4.585, -0.053, 12.02], [3.984, 0.674, 7.741], [2.973, 6.073, 6.304], [8.116, 2.613, 7.117], [3.692, 1.853, 5.382], [9.454, 3.82, 12.056], [1.705, 4.56, 9.417], [9.042, 3.619, 7.965], [3.614, 4.779, 5.482], [7.008, 1.477, 5.181], [4.007, 4.959, 13.125], [8.846, 6.849, 5.44], [1.662, 5.467, 11.899], [7.428, 5.201, 10.888], [8.65, 8.45, 7.591], [5.913, 5.393, 8.698], [3.663, 0.353, 9.318], [9.728, 0.976, 10.751], [8.938, 4.588, 10.74], [4.137, 2.628, 11.061], [5.898, 5.218, 10.34], [6.058, 6.644, 13.662], [5.123, 3.811, 10.634], [7.038, 2.917, 5.951], [7.902, 9.738, 9.78], [1.665, 5.462, 7.056], [4.837, 1.609, 12.073], [0.313, 5.494, 24.68], [6.42, 8.399, 15.717], [1.784, 3.943, 20.649], [7.953, 7.235, 22.671], [5.232, 0.24, 22.866], [2.975, -0.042, 19.036], [7.997, 1.983, 24.626], [-0.022, 0.334, 19.81], [0.307, 1.994, 24.685], [0.332, 7.769, 17.246], [2.916, 7.327, 20.436], [2.51, 8.858, 14.17], [4.989, -0.038, 19.852], [0.306, 8.996, 24.687], [6.705, 3.734, 24.253], [-0.105, 7.279, 20.495], [8.277, -0.082, 18.298], [4.139, 1.64, 20.916], [2.146, 7.762, 16.072], [4.037, 5.751, 21.014], [7.953, 3.732, 22.668], [7.997, 8.98, 24.632], [5.232, 3.74, 22.863], [1.455, 7.245, 24.258], [-0.018, 0.242, 22.869], [3.127, 9.237, 17.338], [2.703, 7.251, 22.671], [1.463, 2.005, 21.059], [8.876, 1.986, 21.027], [7.953, 0.231, 22.673], [5.232, 7.243, 22.865], [8.247, 4.044, 18.323], [8.346, 5.835, 17.5], [-0.02, 7.244, 22.871], [4.117, 1.99, 23.152], [6.703, 7.235, 24.256], [0.039, 3.696, 19.732], [6.702, 4.805, 20.375], [1.453, 0.244, 24.261], [8.002, 5.479, 24.626], [9.368, 1.989, 23.155], [6.664, 9.212, 20.0], [5.556, 1.988, 24.68], [2.748, 8.996, 24.631], [2.99, 3.788, 19.123], [7.049, 1.769, 15.753], [8.54, 3.872, 20.362], [7.051, 8.857, 17.651], [1.862, 0.09, 20.731], [8.896, 8.321, 16.836], [0.493, 8.78, 13.871], [8.392, 0.101, 20.33], [2.704, 3.742, 22.667], [2.753, 5.495, 24.621], [2.751, 1.998, 24.629], [9.37, 5.488, 23.154], [8.453, 7.77, 14.035], [0.889, 2.508, 16.521], [6.554, 1.367, 19.768], [9.366, 8.991, 23.158], [6.702, 0.235, 24.258], [9.19, 8.878, 21.046], [5.56, 5.488, 24.677], [4.12, 5.491, 23.149], [9.249, 5.61, 21.092], [-0.018, 3.739, 22.869], [9.548, 6.87, 18.754], [1.351, 8.697, 21.078], [1.458, 3.742, 24.256], [4.116, 8.992, 23.156], [5.555, 8.988, 24.684], [2.703, 0.249, 22.674], [0.87, 1.938, 11.37], [6.636, 7.01, 20.663], [1.393, 5.929, 20.829], [5.923, 3.829, 15.039], [0.599, 4.817, 15.187], [2.793, 3.13, 16.758], [6.836, 6.964, 18.234], [8.963, -0.058, 14.271], [3.398, 9.982, 15.527], [4.344, 5.88, 17.63], [4.006, 9.059, 21.021], [10.205, 5.926, 16.494], [1.02, 9.771, 17.261], [6.773, 1.778, 17.743], [6.357, 0.329, 14.485], [5.197, 9.934, 17.845], [0.293, 1.72, 18.314], [5.774, 9.756, 12.844], [7.804, 3.561, 13.356], [3.965, 7.626, 18.536], [10.164, 0.084, 15.914], [3.575, 7.476, 13.244], [1.441, 7.617, 18.88], [4.971, 3.685, 20.069]]}, "run_times": ["melt and quench of 2 cells with the learned potential PET-MAD, 64 runs (168 atoms): 2,185 to 7,542 s each on 4 vCPUs (AMD EPYC, Intel Xeon).", "r²SCAN relaxation, 117 runs (168 atoms): 182 to 1,627 s each on 16 vCPUs (AMD EPYC, Intel Xeon).", "HSE06 single point, 3 runs (168 atoms): 560 to 1,955 s each on 16 vCPUs (AMD EPYC, Intel Xeon)."]}